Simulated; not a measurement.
{"formula": "VTe3", "space_group": "P2_1/m", "property": "plasma frequency and Fermi velocity", "method": {"name": "r²SCAN+rVV10", "program": "The DFT code and BoltzTraP2 26.3.1", "known_error": "In our tests on 28 metals, its plasma frequencies missed the measured ones by 13% in the median and were mostly too high, most of all in the magnets Fe and FeSn, at 1.7 and 2.6 times the measured."}, "notes": ["BoltzTraP2 interpolated the bands from 1784 irreducible k-points. The sums over the Fermi surface are at 300 K, without spin–orbit coupling, averaged over magnetic domains. The plasma frequency is Drude's, unscreened. All electrons are taken to have one mean free path λ, which isn't calculated. Correlations that make electrons heavier are left out.", "These are the figures of the magnetic order that is given, and can change much with that order.", "The remaining notes are on the crystal's structure and ground state.", "A non-collinear magnetic order, of which none was calculated, may be lower.", "r²SCAN+rVV10 can give a metal moments that are too large, or that the real one lacks, and can choose the wrong order."], "caution": "The crystal's structure or ground state is in some doubt; see the notes after the results.", "structure": {"cell": {"a": 6.096, "b": 3.679, "c": 10.143, "beta": 101.05}, "sites": [["V", "2e", 0.2575, 0.25, 0.3341], ["Te", "2e", 0.051, 0.25, 0.7972], ["Te", "2e", 0.6297, 0.25, 0.8517], ["Te", "2e", 0.707, 0.25, 0.4577]], "relaxed_in": "r²SCAN+rVV10", "starting_structure": "a calculated one from the Alexandria database"}, "values": {"plasma_frequency_eV": 1.38, "rms_fermi_velocity_1e5_m_per_s": 2.13, "resistivity_times_mean_free_path_1e-16_ohm_m2": 59.2, "lowest_plasma_frequency_eV": 0.83, "highest_plasma_frequency_eV": 1.72, "resistivity_times_mean_free_path_along_best_axis_1e-16_ohm_m2": 40.7, "resistivity_times_mean_free_path_along_worst_axis_1e-16_ohm_m2": 133}, "ground_state": {"method": "r²SCAN+rVV10", "program": "dft", "energy_above_hull_meV_per_atom": 135, "magnetic_order": "antiferromagnetic"}, "notes_on_the_results": {"notes": ["The plasma frequency is 1.72 eV at 4° from a, 1.44 along b and 0.83 at 4° from the normal to the ab plane, with a root mean square of 1.38. On their own k-mesh, these sums have 0.45 states per eV and atom at the Fermi level.", "The resistivity times λ is 40.7 × 10⁻¹⁶ Ω m² at 5° from a, 53.7 along b and 133 at 5° from the normal to the ab plane, with a harmonic mean of 59.2.", "The remaining notes are on the crystal's structure and ground state.", "Started from a learned potential's guess instead, DFT relaxes the crystal into another form, with space group P-1 and 28.48 Å³ per atom, which is 17 meV per atom lower.", "Another structure of this formula, one built by analogy with a form of CrTe₃, in space group P2_1/c, lies 78 meV per atom below the crystal.", "In its magnetic order, a distortion shifts atoms by up to 0.01 Å, which is averaged out in the structure that is given."]}, "run_times": {"this_property": ["r²SCAN+rVV10 single point with band energies, 11 runs (16 atoms, 240 k-points, spin-polarised): from 86 s (bands at 86 k-points) to 3.8 min (bands at 320 k-points) on 16 vCPUs (AMD EPYC), summing to 26 min.", "BoltzTraP2, band interpolation and Boltzmann transport, 4 runs (16 atoms, 16 bands): from 3 s (86 irreducible k-points) to 14 s (1,784 irreducible k-points) on 4 vCPUs (AMD EPYC), summing to 24 s.", "Together these used 7.1 vCPU-hours."]}}